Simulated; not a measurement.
{"formula": "ScZn", "space_group": "Pnma", "property": "Bader charges", "method": {"name": "r²SCAN, with Bader's analysis of the density", "program": "our DFT code", "known_error": "In our tests on over 100 crystals, our DFT code's and VASP's mean charges of an element differed by 0.01 e in the median, and by about 0.3 e at most, in perchlorates, where our DFT code's match a calculation with all the electrons."}, "notes": ["Sites are numbered by element in the order of the structure's list, and are given only where an element's atoms differ by 0.05 e or more.", "A Bader charge is not an oxidation state: in a salt it's usually smaller, and in an alloy it also counts how the atoms share the space.", "Our own script averages the atoms' charges, and gives any maximum of the density on a bond between two like atoms of a non-metal or metalloid to those atoms.", "Electrons between the atoms, as in an electride, count as an atom's unless the density has a maximum there."], "caution": "The crystal's structure or ground state is in some doubt; see the notes after the results.", "structure": {"cell": {"a": 10.967, "b": 4.659, "c": 5.752}, "sites": [["Sc", "4c", 0.0484, 0.25, 0.1786], ["Sc", "4c", 0.3249, 0.25, 0.9498], ["Zn", "4c", 0.098, 0.25, 0.6887], ["Zn", "4c", 0.3095, 0.25, 0.4414]], "relaxed_in": "r²SCAN", "starting_structure": "a calculated one from the Alexandria database"}, "values": {"mean_charges_e": {"Sc": 1.39, "Zn": -1.39}, "charges_of_unlike_sites_e": {"Zn1": -1.3, "Zn2": -1.47}, "mean_basin_volumes_Å3": {"Sc": 12.7, "Zn": 24.0}}, "ground_state": {"method": "r²SCAN", "program": "our DFT code", "energy_above_hull_meV_per_atom": 45, "magnetic_order": "ferromagnetic", "kind_of_order_is_decided_in_this_method": false}, "notes_on_the_results": {"notes": ["The remaining notes are on the crystal's structure and ground state.", "The crystal lies 45 meV per atom above another structure of this formula, a measured one (COD 1527719) in space group Pm-3m.", "The magnetic order is undecided, since the lowest states are too close to rank with confidence. DFT often gives a metal weak moments that the real one lacks, so this one's may not be real."]}, "run_times": {"this_property": ["Our DFT code, r²SCAN single point with Bader charges (16 atoms, 336 k-points, spin-polarised): 94 s on 16 vCPUs (Intel Xeon)."]}}